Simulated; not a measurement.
{"step": "SiH4* + Cl* → SiH3* + HCl*", "covered_by": "Cl*, 14 in the cell, or 8.9 a nm²", "face": "IrSi(011)", "about": "Part of a network of reactions for the thermal atomic layer deposition of IrSi on itself. The slab was cut from the crystal at rev-vdW-DF2's lattice (a = 5.556, b = 3.295, c = 6.265 Å), and is 7.4 Å thick, with its lowest 50% of atoms held and Si outermost. In rev-vdW-DF2 it had the lowest surface energy, by only 1 to 3%, of 38 endings of 9 low-index faces that aren't polar, each in its smallest cell, at chemical potentials midway between those of the film's equilibria with its two neighbouring solids. In rev-vdW-DF2's tests of this slab with Cl, CO and an adatom, a finer k-mesh than the energies' moved an energy of adsorption by up to 0.03 eV (1.6%), and more held layers by 0.07 eV (4.1%), where the percentages are of those energies' mean size.", "method": "Plane-wave PAW DFT in our DFT code. rev-vdW-DF2 made the structures and vibrations, from starts that learned potentials proposed, and r²SCAN+rVV10, optB88-vdW and RPBE are single points on those structures. optB88-vdW is close kin to rev-vdW-DF2, so their agreement shows little. RPBE has no dispersion, so it binds large fragments too weakly, to the slab and to each other. A star marks what is adsorbed. Energies are electronic, with no zero-point energy unless they say so. PET-MAD ran with D3 dispersion. The slab is Ir48Si48, with its lowest 48 atoms held, in a cell of 1.57 nm² by 25 Å, with a dipole correction. Its k-mesh is 2×2 shifted for structures and 2×2 shifted for energies, which are extrapolated from a Gaussian smearing of 0.2 eV. Each energy had a search for lower electronic states. rev-vdW-DF2's also tested for a magnet, and the other methods have spin only where it found one. In a bond or a structure the slab's atoms are marked (s) and the layer's (l), and z is from the slab's highest atom under the layer alone. Atoms count as bonded within 1.22 times the sum of their covalent radii plus 0.1 Å, and hollows of different stacking aren't told apart. Wavenumbers are with the slab held still, so by the reduced mass the stretch of a bond to one of its atoms is too low, by up to about half where that atom is much the lighter. The layer is held still too, so the stretch of a heavy atom's bond to one of its light atoms can be several times too low. The layer's copies are spectators, and whatever the equation names is added to them. Every structure has that same count, which stay whole on the slab but are arranged anew, and its energy is taken against the layer alone, as its own search arranged it, which needn't be the lowest way. What is added can squeeze the spectators into the rest of a small cell, which can cost more than on a wide face at this coverage. Only a metal atom that is added, bare or in a complex, may bond to spectators, and not if one of its ligands is their like. Any other bond to one counts as another species, and so as another step. Whether such a layer would form, or last at a process's temperature, isn't tested here. Each reactant and product is at its lowest found, in a cell of its own with the whole layer. But SiH4* was sought by landing the free molecule, so a lower form may lie behind a barrier. A path may pass through such a form, and the values still count from the given one.", "the_layer_alone_in_rev-vdW-DF2": {"copies_by_their_bonds": {"Cl to 1 Si": 8, "Cl to 2 Ir": 6}}, "search": "The learned potential PET-MAD began 18 scans and 40 guesses with the bonds half made, tried tops in 112 further arrangements of the spectators, and refined the lowest. DFT tried 1 of its lowest paths, and a lower one may exist. Moves between sites, of the spectators too, are taken to be faster than the step.", "known_errors": ["Against 15 barriers of small molecules on Ru, Rh, Ir and NiAl, derived from measurements (three are those of functionals that match molecular beams, one of them RPBE), the mean absolute error was 0.41 eV (46% of the mean size) in rev-vdW-DF2, 0.50 (55%) in r²SCAN+rVV10, 0.35 (39%) in optB88-vdW and 0.16 (18%) in RPBE. On average rev-vdW-DF2 put the 7 from the gas 0.56 eV (77%) too low, the 5 splittings on the surface 0.29 eV (31%) too low and the 3 recombinations 0.28 eV (22%) too high. In rev-vdW-DF2, 29 differences between them of over 0.2 eV (0.87 on average) were 58% off, and 86% had the right sign. So rev-vdW-DF2 missed our pass mark (0.2 eV and 25%, with differences under 50% off and 85% right in sign). RPBE met it. Trends between faces are barely tested. No measured case had a halogen, a precursor or a large ligand, or was on Mo or a silicide.", "That check is of clean faces. Among spectators only two values were checked, water's binding among O on Ru and CO's barrier to burning among O on Rh (with 0.44 of a layer, against the measured 0.5), and the mean absolute error was 0.18 eV (20% of the mean size) in rev-vdW-DF2, 0.33 (37%) in r²SCAN+rVV10, 0.18 (21%) in optB88-vdW and 0.27 (30%) in RPBE. These are too few for a pass.", "A lower arrangement may exist. A fragment that is no step's reactant has seldom had such a start.", "Of 161 random states and tops on covered faces, a search twice as long from another seed found one lower by over 0.1 eV for 29 (18%), by 1.12 eV at most, and only a higher one for 25. It found one for 1 of the 2 that had none.", "In 14 random cases with no spin in the narrower cells, VASP's r²SCAN+rVV10 gave the saddles' heights over their two ends within 0.008 eV of this program's on average (1.0% of their mean size), and 0.04 eV at worst."], "outcome": "The top is a saddle that was converged on DFT's forces, with a negative curvature along its mode. DFT relaxations from its two sides gave the structures before and after it. Those could stop at 0.05 eV/Å, so either may be a shelf and no true minimum. It's the highest point of a path of several stages, not all of which DFT followed.", "top_above_the_products_eV": {"covered": {"rev-vdW-DF2": 1.44, "r²SCAN+rVV10": 1.57, "optB88-vdW": 1.43, "RPBE": 2.1, "range": "0.67 eV, 41% of their mean size (0.14 eV without RPBE)"}, "clean": {"rev-vdW-DF2": 1.43, "r²SCAN+rVV10": 1.56, "optB88-vdW": 1.35, "RPBE": 1.34}}, "rise_of_the_top_from_the_clean_face_eV": {"rev-vdW-DF2": 0.39, "r²SCAN+rVV10": 0.43, "optB88-vdW": 0.53, "RPBE": 1.51, "range": "1.12 eV, 157% of their mean size (0.14 eV without RPBE)", "signs": "agree"}, "rates": {"about": "By transition-state theory, at kT/h over the highest in free energy of the top and the two sides, with no tunnelling, diffusion or count of equivalent paths. Where two fragments meet, a constant is per site, and is to be multiplied by both coverages. The adsorbate's atoms vibrate harmonically on a rigid slab, with imaginary modes and those under 50 cm⁻¹ raised to that, which understates the entropy of what is loosely bound. They leave out the layer's own vibrations and the entropy of its arrangements. The reactants apart have no energy here, so no rise to them is counted.", "°C": [200, 300, 400], "backward": {"rev-vdW-DF2_zero_point_change_to_the_top_eV": -0.04, "rev-vdW-DF2_prefactor_over_the_top_at_300_°C_per_s": "1.1e+11", "log10_rate_constant_per_s": {"rev-vdW-DF2": [-3.8, -1.3, 0.5], "r²SCAN+rVV10": [-5.2, -2.4, -0.4], "optB88-vdW": [-3.7, -1.2, 0.6], "RPBE": [-10.8, -7.1, -4.4], "range": [7.1, 5.9, 5.0], "range_without_RPBE": [1.5, 1.2, 1.0]}}}, "in_rev-vdW-DF2": {"apart": {"HCl*": "it lies clear of the slab", "SiH3*": "Si to 2 Ir; H to 1 Ir"}, "along_the_path": {"before": {"eV_against_the_top_on_the_structures_mesh": -0.97, "parting_Si1–H2_Å": 1.73, "forming_H2–Cl6_Å": 2.35, "bonded": "Si to 2 Ir; H to 1 Ir (×2); Cl to 1 Si"}, "top": {"eV_against_the_top_on_the_structures_mesh": 0.0, "parting_Si1–H2_Å": 2.15, "forming_H2–Cl6_Å": 1.43, "bonded": "Si to 2 Ir; H to 1 Ir; Cl to 1 Si"}, "after": {"eV_against_the_top_on_the_structures_mesh": -0.58, "parting_Si1–H2_Å": 4.36, "forming_H2–Cl6_Å": 1.37, "bonded": "Si to 2 Ir; H to 1 Ir; Cl to 1 Si"}}, "at_the_top": {"bonds_to_the_slab_Å": {"Si1–Ir(s)": [2.36, 2.51], "H3–Ir(s)": [1.63], "Cl6–Si(s)": [2.38]}, "own_bonds_Å": {"Si1–H3": 1.79, "Si1–H4": 1.48, "Si1–H5": 1.48, "H2–Cl6": 1.43}, "bader_charge_e": 0.49, "bader_charges_e": {"Si1": 2.07, "H2": 0.24, "H3": -0.22, "H4": -0.61, "H5": -0.61, "Cl6": -0.38}, "work_function_eV": {"the_layer_alone": 5.97, "with_it": 5.69}, "wavenumbers_cm-1": "422i 125 135 155 237 331 346 398 445 504 599 678 925 1012 1329 1906 2207 2232", "to_the_nearest_spectators_Å": ["H3–Cl(l) 2.40", "H5–Cl(l) 2.62", "Cl6–Cl(l) 3.17"], "structure_Å": "Si1 0.00 0.00 1.17; H2 1.13 -1.81 1.42; H3 -1.10 1.35 0.77; H4 0.63 0.97 2.09; H5 -0.86 -0.90 1.97; Cl6 1.49 -3.00 2.11; Ir(s) -1.06 1.07 -0.84; Ir(s) 1.02 -0.87 -0.77; Si(s) 1.65 -3.12 -0.25; Cl(l) -1.64 3.28 2.09; Cl(l) -1.92 -3.11 1.04; Cl(l) 4.48 -2.86 1.04"}}, "notes": ["Either they attract, or a lower state of one was missed, so no energy or rate is taken from theirs."], "doubts": ["Some of these results are doubtful; see the notes after them."], "notes_on_the_results": {"doubts": ["In rev-vdW-DF2 2 of 5 starts of SiH3* on the clean face didn't stay as they were. The lowest of those became SiH2* + H*, 0.30 eV below the given state, which may be short-lived."]}, "run_times": ["a search for a fragment's layers with the learned potential PET-MAD (120 atoms): 4,595 s on 16 vCPUs (AMD EPYC).", "anneals by molecular dynamics, and relaxations with a learned potential, and not DFT (110 atoms): 106 s on one shared H100.", "relaxations with a learned potential, and not DFT (110 atoms): 1 s on one shared H100.", "rev-vdW-DF2 relaxation of a slab in our DFT code, 5 runs (110 atoms): 137 to 364 s each on 16 vCPUs (AMD EPYC, Intel Xeon).", "rev-vdW-DF2 single point on a slab in our DFT code, with a search for lower electronic states, 4 runs (110 to 116 atoms): 48 to 576 s each on 16 vCPUs (AMD EPYC, Intel Xeon).", "a search for a fragment's poses with the learned potential PET-MAD (101 atoms): 160 s on 16 vCPUs (AMD EPYC).", "a search for a step's saddles with the learned potential PET-MAD, 2 runs (102 to 116 atoms): 2,928 to 3,112 s each on 16 vCPUs (AMD EPYC, Intel Xeon).", "a search for a fragment's poses among spectators with the learned potential PET-MAD (115 atoms): 400 s on 16 vCPUs (AMD EPYC).", "rev-vdW-DF2 search for a saddle and its ends in our DFT code, with the learned potential PET-MAD choosing the steps (116 atoms): 2,018 s on 16 vCPUs (Intel Xeon).", "r²SCAN+rVV10 single point on a slab in our DFT code, with a search for lower electronic states, 2 runs (110 to 116 atoms): 276 to 424 s each on 16 vCPUs (Intel Xeon).", "optB88-vdW single point on a slab in our DFT code, with a search for lower electronic states, 2 runs (110 to 116 atoms): 41 to 93 s each on 16 vCPUs (AMD EPYC, Intel Xeon).", "RPBE single point on a slab in our DFT code, with a search for lower electronic states, 2 runs (110 to 116 atoms): 31 to 32 s each on 16 vCPUs (AMD EPYC).", "rev-vdW-DF2 force constants of an adsorbate by finite differences in our DFT code (116 atoms): 881 s on 16 vCPUs (AMD EPYC)."]}